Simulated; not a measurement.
{"formula": "CaPdPt2", "space_group": "R-3m", "property": "electric field gradients and quadrupole couplings", "method": {"name": "r²SCAN", "program": "our DFT code", "known_error": "These runs use's own PAW data, which differ from the ground state's."}, "notes": ["The gradients are for atoms at rest. Vzz is the tensor's principal value of largest size. A coupling is the size of eQVzz/h, for the isotope's tabulated quadrupole moment Q (Stone, IAEA, INDC(NDS)-0833, 2021). A site's number counts its element's sites in the structure's order.", "Spin–orbit coupling is left out, which can move the gradients at and beside Pt. In our tests it moved some heavy elements' by next to nothing, and Bi's in Bi₂Se₃ by over half.", "We haven't compared a gradient at Pt with measurement, so the known error doesn't cover it."], "caution": "Some of these results are doubtful; see the notes after them.", "values": {"sites": {"Ca1": {"Vzz_1e21_V_per_m2": 2.62, "asymmetry": 0.0, "isotope": "43Ca", "quadrupole_coupling_size_MHz": 2.59, "highest_NQR_line_MHz": 0.555}, "Ca2": {"Vzz_1e21_V_per_m2": 0.31, "asymmetry": 0.0, "isotope": "43Ca", "quadrupole_coupling_size_MHz": 0.308, "highest_NQR_line_MHz": 0.066}, "Pd1": {"Vzz_1e21_V_per_m2": -8.47, "asymmetry": 0.0, "isotope": "105Pd", "quadrupole_coupling_size_MHz": 135, "highest_NQR_line_MHz": 40.5}, "Pd2": {"Vzz_1e21_V_per_m2": -4.86, "asymmetry": 0.0, "isotope": "105Pd", "quadrupole_coupling_size_MHz": 77.5, "highest_NQR_line_MHz": 23.3}, "Pt": {"Vzz_1e21_V_per_m2": -19.3, "asymmetry": 0.64, "Vzz_axis": "at 32° to its shortest bond (to Pt)"}}}, "structure": {"cell": {"a": 5.358, "c": 26.495}, "sites": [["Ca", "3a", 0, 0, 0], ["Ca", "6c", 0, 0, 0.1405], ["Pd", "3b", 0, 0, 0.5], ["Pd", "6c", 0, 0, 0.3325], ["Pt", "18h", 0.1653, 0.8347, 0.2486]], "relaxed_in": "r²SCAN", "starting_structure": "a calculated one from the Open Quantum Materials Database"}, "ground_state": {"method": "r²SCAN", "program": "our DFT code", "energy_above_hull_meV_per_atom": 5, "magnetic_order": "none"}, "notes_on_the_results": {"notes": ["At Pt, a coarser mesh of k-points changes the gradient by 9%.", "By Löwdin's projections in our DFT code, Pt's d orbitals hold 9.02 electrons, and dxy + dx²−y² − (dxz + dyz)/2 − dz² is +0.20, with z along the axis of Vzz. These counts move charge from anions to cations, so they compare only between sites with like neighbours, and to about 0.03 electron. A positive imbalance makes Vzz more positive, but uneven p orbitals, which aren't counted, often outweigh it.", "The gradient at Pd1, Pd2 and Pt is what is left of large parts that cancel. In our repeats of gradients over 0.3 × 10²¹ V/m² that passed our other checks, our DFT code's and VASP's sizes differed by over a quarter at 3 of 36 sites of Pd.", "At Ca1, Ca2, Pd1 and Pd2, a coarser mesh of k-points may change the gradient by up to a quarter, or by 0.04 × 10²¹ V/m² where it is small."]}, "run_times": {"this_property": ["Our DFT code, r²SCAN single point with electric field gradients (12 atoms, 864 k-points): 5.1 min on 4 vCPUs (Intel Xeon).", "Our DFT code, r²SCAN single point with electric field gradients on a coarser k-mesh as a check (12 atoms, 500 k-points): 87 s on 4 vCPUs (Intel Xeon).", "Our DFT code, r²SCAN single point (12 atoms, 500 k-points): 43 s on 4 vCPUs (AMD EPYC).", "Together these used 29 vCPU-minutes."]}}